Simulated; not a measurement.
{"formula": "LiSr2PuO6", "space_group": "P2_1/c", "property": "relaxed structure and formation energy", "method": {"name": "r²SCAN", "program": "dft", "known_error": "On compounds of Pa to Cm in our tests, with or without rVV10, it missed over 50 measured formation enthalpies by 0.07 to 0.08 eV per atom and 147 volumes by 2.2% on average."}, "notes": ["A learned potential took the relaxation's first steps, and DFT finished it. No distortion of lower symmetry was looked for, except any that an order of spins or orbitals brings, so the crystal may be unstable against one.", "The values with spin–orbit coupling rest on a further run, with no atom moved and the spins started along c. All the others leave it out. With Pa to Cm we haven't tested the coupling's effect on the formation energy against measurement, and it can differ much between functionals and between programs.", "The hull is built from a list of measured and predicted phases of these elements, in the same method. Most of those were relaxed by a learned potential and then loosely by DFT, which in a few left the potential's cell as it was.", "In our tests the cohesive energies of Th to Cm missed by up to 1 eV per atom.", "The density takes Pu's mass number as 244.", "A label such as O1 counts that element's sites, in the structure's order.", "The formation energy is relative to bcc Li, fcc Sr (ferromagnetic in r²SCAN, unlike the real metal; the moments lower that metal by about 8 meV per Sr atom), distorted δ-Pu (not its usual form, antiferromagnetic in r²SCAN, unlike the real metal) and O₂ molecules.", "Our list of phases has no other structure of this formula, so none was compared.", "A partly filled 5f shell has several states in r²SCAN, and a calculation can end in one that is up to 0.1 eV per atom above the lowest, with another gap and another ranking of the magnetic orders.", "The moments on plutonium are the spins alone, without the orbital moment, which opposes the spin and is usually as large or larger. The real moments on plutonium, and their order, may be quite different, or they may vanish.", "Plutonium has no stable isotope, so this crystal is radioactive.", "With spin–orbit coupling a gap in r²SCAN is usually too narrow, so it needn't be nearer the real one than the gap without.", "r²SCAN can choose the wrong magnetic order, or give one to a crystal that really has none."], "caution": "Some of these results are doubtful; see the notes after them.", "values": {"formation_energy_eV_per_atom": -2.819, "energy_above_hull_meV_per_atom": 0, "cohesive_energy_eV_per_atom": 5.36, "band_gap_eV": 2.15, "gap_is_direct": false, "least_direct_gap_eV": 2.19, "density_g_per_cm3": 6.42, "volume_Å3_per_atom": 13.51, "magnetic_order": "antiferromagnetic", "kind_of_order_is_decided_in_this_method": false, "net_moment_μB_per_formula_unit": 0.0, "formation_energy_with_spin_orbit_eV_per_atom": -2.887, "band_gap_with_spin_orbit_eV": 1.52, "dimensions_of_bonding": 3, "is_polar": false, "nearest_neighbours_Å": {"Pu–O": 1.99, "Li–O": 2.14, "Sr–O": 2.52}, "neighbours": {"Li": "6 O (2 at 2.14, 2 at 2.18 and 2 at 2.19 Å) [LiO₆ octahedron]", "Sr": "10 O (8 at 2.52 to 2.86 and 2 at 3.26 to 3.28 Å) [2 more O at 3.44 to 3.45 Å]", "Pu": "6 O (2 at 1.99 and 4 at 2.00 Å) [PuO₆ octahedron]", "O1": "1 Pu at 2.00 Å, 1 Li at 2.18 Å and 3 Sr (1 at 2.54, 1 at 2.78 and 1 at 2.81 Å)", "O2": "1 Pu at 2.00 Å, 1 Li at 2.19 Å and 3 Sr (1 at 2.54, 1 at 2.76 and 1 at 2.86 Å)", "O3": "1 Pu at 1.99 Å, 1 Li at 2.14 Å and 4 Sr (2 at 2.52 to 2.62 and 2 at 3.26 to 3.28 Å)"}, "shortest_distances_of_other_pairs_Å": {"Li–Sr": 3.35, "Sr–Pu": 3.37}, "lowest_mixture_of_other_formulas": [{"formula": "Sr2PuO5", "space_group": "P2_1/c", "share_of_atoms": 0.64, "formation_energy_eV_per_atom": -3.071, "structure_is_by_analogy": true}, {"formula": "Li5PuO6", "space_group": "C2/m", "share_of_atoms": 0.24, "formation_energy_eV_per_atom": -2.358, "structure_is_from": "Alexandria"}, {"formula": "SrO2", "space_group": "C2/c", "share_of_atoms": 0.12, "formation_energy_eV_per_atom": -2.097, "structure_is_from": "OQMD"}], "energy_above_that_mixture_meV_per_atom": -36}, "structure": {"cell": {"a": 5.767, "b": 5.8, "c": 9.914, "beta": 125.41}, "sites": [["Li", "2a", 0, 0, 0], ["Sr", "4e", 0.2417, 0.0374, 0.7482], ["Pu", "2d", 0.5, 0, 0.5], ["O", "4e", 0.1881, 0.2016, 0.4641], ["O", "4e", 0.2606, 0.7239, 0.4601], ["O", "4e", 0.3324, 0.0183, 0.2595]], "relaxed_in": "r²SCAN", "before_relaxation": {"source": "a calculated one from the Alexandria database", "space_group": "P2_1/c", "cell": {"a": 5.825, "b": 5.902, "c": 10.017, "beta": 125.34}, "sites": [["Li", "2a", 0, 0, 0], ["Sr", "4e", 0.2401, 0.042, 0.7479], ["Pu", "2d", 0.5, 0, 0.5], ["O", "4e", 0.1849, 0.1973, 0.4621], ["O", "4e", 0.2611, 0.724, 0.4561], ["O", "4e", 0.3394, 0.0233, 0.2608]]}}, "notes_on_the_results": {"notes": ["The lowest orders that were compared lie within 1 meV per magnetic atom of each other, so in this method the crystal would order only below about 10 K, if at all, unless other pairs of spins couple more strongly.", "Through its 6 O, Li shares faces with 4 Sr, edges with 4 Sr, and corners with 6 Pu. Through its 10 O, Sr shares faces with 2 Li, 2 Sr and 2 Pu, edges with 2 Li, 4 Sr and 2 Pu, and corners with 8 Sr. Through its 6 O, Pu shares faces with 4 Sr, edges with 4 Sr, and corners with 6 Li.", "The SrO₂ in the mixture lies 9 meV per atom below a measured form, which is in space group I4/mmm (COD 1010114).", "The relaxed crystal is itself among the listed phases, one from Alexandria.", "The magnetic order is undecided, since the lowest states are too close to rank with confidence.", "The gap depends on the order: in r²SCAN and on the same k-points, another state, with a net moment of 1.0 μB per formula unit, has a gap that is 0.10 eV narrower.", "The band gap is indirect, from the zone-boundary point k = (0, 0.5, 0.5) to Γ. The least direct gap lies at the zone-boundary point k = (0.5, 0, 0). r²SCAN puts the filled 5f levels of plutonium too high and the empty ones too low, so the real gap may be much wider than r²SCAN's, as it was by 1.5 to 2 eV in our tests of three dioxides. Here k is in the reciprocal axes of the conventional cell."]}, "run_times": {"relaxation_and_ground_state": ["The learned potential PET-OMat, first guess at the structure, which DFT may not use (20 atoms): 11 s on 4 vCPUs (AMD EPYC).", "r²SCAN single point, 5 runs (20 atoms): from 19 s (36 k-points, light settings) to 73 s (36 k-points, spin-polarised) on 4 vCPUs (Intel Xeon), summing to 4.1 min.", "r²SCAN single point, 17 runs (spin-polarised): from 13 s (40 atoms, 18 k-points, light settings) to 83 s (40 atoms, 16 k-points, light settings) on 16 vCPUs, summing to 11 min.", "r²SCAN relaxation (20 atoms, 36 k-points, spin-polarised, 8 steps): 93 s on 16 vCPUs (Intel Xeon).", "r²SCAN single point with band energies, 3 runs (20 atoms, spin-polarised): from 13 s (24 k-points, bands at 11 k-points) to 2.2 min (150 k-points, bands at 147 k-points) on 16 vCPUs, summing to 3.7 min.", "r²SCAN+SOC single point with band energies, 2 runs (20 atoms, 24 k-points): 95 s (bands at 11 k-points) and 5.7 min (with a search for the band edges over many further k-points) on 16 vCPUs.", "Together these used 6.6 vCPU-hours."]}}